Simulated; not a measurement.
{"formula": "MnGa2Te3S", "space_group": "P1", "property": "magnetic ordering temperature, exchange couplings and magnons", "method": {"name": "r²SCAN+rVV10 fit to collinear orders' energies, with a classical Monte Carlo", "program": "The DFT code and UppASD 6.0.2", "known_error": "On insulators in our tests, it came within a quarter of the measured ordering temperature for 8 of 17, and was mostly too high."}, "notes": ["The couplings are from the energies of collinear orders, with the relaxed crystal held. 28 runs were made, in cells of up to 28 atoms. The k-meshes have 12 to 32 points.", "The Curie–Weiss temperature is much rougher than an ordering temperature, and can have the wrong sign where couplings compete.", "A coupling's neighbours are the number of such pairs that an atom of its first site has, on average.", "With the same couplings, quantum spins S would have mean-field and Curie–Weiss temperatures (S + 1)/S times as large as these classical ones.", "For Cr, Mn, Fe and Ni, r²SCAN's couplings are about 1.2 to 2.2 times too strong (judging by Alaei et al., arXiv:2504.15764). Classical spins order too low, which partly hides that in the temperature.", "The values leave out spin–orbit coupling.", "The remaining notes are on the crystal's structure and ground state.", "Without a U, the gap in r²SCAN+rVV10 of a compound with moments on an open d shell can be several times too narrow.", "With spin–orbit coupling a gap in r²SCAN+rVV10 is usually too narrow, so it needn't be nearer the real one than the gap without.", "r²SCAN+rVV10 can choose the wrong magnetic order, or give one to a crystal that really has none."], "caution": "Some of these results are doubtful; see the notes after them.", "values": {"neel_temperature_K": 20, "mean_field_temperature_K": 30, "curie_weiss_temperature_K": -52, "model_keeps_the_order": true, "magnon_bandwidth_meV": 4.2, "mean_spins_with_what_they_induce_μB": {"Mn": 5.0}, "chief_couplings": [{"pair": "Mn–Mn", "distance_Å": 5.89, "neighbours": 2, "spins": "opposed", "J_meV": -0.53}, {"pair": "Mn–Mn", "distance_Å": 6.0, "neighbours": 2, "spins": "parallel", "J_meV": -0.53}, {"pair": "Mn–Mn", "distance_Å": 6.99, "neighbours": 2, "spins": "parallel", "J_meV": -0.47}, {"pair": "Mn–Mn", "distance_Å": 7.03, "neighbours": 2, "spins": "parallel", "J_meV": -0.48}, {"pair": "Mn–Mn", "distance_Å": 7.08, "neighbours": 2, "spins": "opposed", "J_meV": -0.64}, {"pair": "Mn–Mn", "distance_Å": 7.15, "neighbours": 2, "spins": "opposed", "J_meV": -0.97}, {"pair": "Mn–Mn", "distance_Å": 8.32, "neighbours": 2, "spins": "opposed", "J_meV": -1.45}, {"pair": "Mn–Mn", "distance_Å": 8.49, "neighbours": 2, "spins": "opposed", "J_meV": -1.7}]}, "structure": {"cell": {"a": 5.889, "b": 5.998, "c": 6.994, "alpha": 115.04, "beta": 113.26, "gamma": 91.16}, "sites": [["Mn", "1a", 0, 0, 0], ["Ga", "1a", 0.2291, 0.6946, 0.4673], ["Ga", "1a", 0.4544, 0.4567, 0.9861], ["Te", "1a", 0.0678, 0.5585, 0.7092], ["Te", "1a", 0.5944, 0.1013, 0.7083], ["Te", "1a", 0.8393, 0.8489, 0.2527], ["S", "1a", 0.3506, 0.3619, 0.2344]], "relaxed_in": "r²SCAN+rVV10", "starting_structure": "a calculated one from the Open Quantum Materials Database"}, "ground_state": {"method": "r²SCAN+rVV10", "program": "dft", "energy_above_hull_meV_per_atom": 51, "magnetic_order": "antiferromagnetic"}, "notes_on_the_results": {"notes": ["They are fitted to E = −Σ J e·e over pairs of unit vectors, so a positive J favours parallel spins. There are 8 couplings, out to 8.5 Å, which take in those of longer bonds. The fit misses the energies by 0.19 meV per spin, where those energies span 11 meV per spin. So large a misfit could hide weak couplings that matter, so the results are rough.", "All of one atom's couplings add up to: Mn +7.64 meV. In such a sum each counts as positive where it favours this order. In the model, parallel spins lie 11 meV per spin above this order, with the structure held.", "In the model this order is stable against every small turn, so no spiral, canting or other order lies lower.", "The order's stiffness depends on distant couplings, which stand in for all longer ones, so the Monte Carlo's figure is rough.", "The magnons are from linear spin-wave theory without anisotropy, and long waves travel at 3.5 km/s in the fastest direction and 0.73 in the slowest. But the long waves depend too much on distant couplings for that to be given as a value."]}, "run_times": {"this_property": ["r²SCAN+rVV10 single point, 28 runs (spin-polarised): from 8 s (14 atoms, 24 k-points) to 30 s (28 atoms, 18 k-points) on 16 vCPUs (AMD EPYC), summing to 7.5 min.", "UppASD, classical Heisenberg Monte Carlo temperature scan with the model's ground state and spin waves (2 spins and 16 couplings per cell, supercells of some thousands of spins): 48 s on 16 vCPUs (AMD EPYC).", "Together these used 2.2 vCPU-hours."]}}